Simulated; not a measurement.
{"series": "on α-cristobalite SiO₂(101) with 4.9 single silanols per nm²: first HfBr₄ binds at O–H and loses Br as HBr; and in this step HY replaces the grafted group's Br with Y, releasing HBr", "what_changes": "the molecule HY", "about": "These values are gathered from the members' own records, and the series may have further members that aren't given here. A pair of members is compared in the methods that have both. The methods disagree on it if two put it in opposite orders, each by more than any stated margin, and it's otherwise too close to tell if one is within that margin. Signs are counted likewise. A percentage is null where the mean size is within the margin. Agreement between methods doesn't show that they're right.", "quantities": [{"quantity": "the barrier from the lowest earlier minimum on the surface to the saddle, in eV", "methods_and_checks": ["Plane-wave PAW DFT on slabs in the DFT code, with no zero-point terms. A learned potential proposed the structures, r²SCAN+rVV10 converged them, and any other method is a single point on those. This sort of step missed our check against measurements. Against 4 measured apparent activation energies, of silanes with silica's OH and of water with Al–CH₃, with zero-point terms added, r²SCAN+rVV10 was off by 0.27 eV on average (31% of their mean size), and too low in 2. On the same structures the error was 0.26 eV (30%) in HSE06-D3(BJ), 0.28 eV (33%) in rev-vdW-DF2, 0.48 eV (56%) in RPBE. Of 5 differences over 0.3 eV between those cases, r²SCAN+rVV10 had the right sign in 3, and was off by 0.45 eV (55%) on average. One reference was measured in supercritical CO₂, and one is our slope through two measured rates. No barrier of a metal precursor, or on a nitride, was checked. As a rough test of energies, one molecule's ligand exchanges in r²SCAN+rVV10 released this share of a whole cycle's measured heat, which includes the film's condensation: 72% for Al₂O₃. RPBE has no dispersion term, so can put a state that dispersion binds, as it does a large adsorbed molecule, far too high. The methods' agreement is therefore also counted without it."], "members": [{"member": "H₂O", "r²SCAN+rVV10": 1.06, "HSE06-D3(BJ)": 1.08, "rev-vdW-DF2": 0.95, "RPBE": 0.84, "ωB97M-V": 1.07}, {"member": "H₂S", "r²SCAN+rVV10": 0.96, "HSE06-D3(BJ)": 0.99, "rev-vdW-DF2": 0.88, "RPBE": 0.88, "ωB97M-V": 1.22}, {"member": "NH₃", "r²SCAN+rVV10": 1.88, "HSE06-D3(BJ)": 1.9, "rev-vdW-DF2": 1.75, "RPBE": 1.84, "ωB97M-V": 2.11}], "agreement": {"margin": 0.03, "all methods but RPBE": {"on_each_member's_sign": {"agree": 3, "disagree": 0}, "on_each_pair's_order": {"agree": 2, "disagree": 1}}, "all methods": {"on_each_member's_sign": {"agree": 3, "disagree": 0}, "on_each_pair's_order": {"agree": 2, "disagree": 1}}, "HSE06-D3(BJ) against r²SCAN+rVV10": {"on_each_member's_sign": {"agree": 3, "disagree": 0}, "on_each_pair's_order": {"agree": 3, "disagree": 0}, "mean_difference": 0.0233, "mean_absolute_difference_as_percent_of_the_mean_size": 1.8, "mean_absolute_difference_in_changes_between_members_as_percent_of_their_mean_size": 1.1}, "rev-vdW-DF2 against r²SCAN+rVV10": {"on_each_member's_sign": {"agree": 3, "disagree": 0}, "on_each_pair's_order": {"agree": 3, "disagree": 0}, "mean_difference": -0.107, "mean_absolute_difference_as_percent_of_the_mean_size": 8.2, "mean_absolute_difference_in_changes_between_members_as_percent_of_their_mean_size": 5.4}, "ωB97M-V against r²SCAN+rVV10": {"on_each_member's_sign": {"agree": 3, "disagree": 0}, "on_each_pair's_order": {"agree": 2, "disagree": 1}, "mean_difference": 0.167, "mean_absolute_difference_as_percent_of_the_mean_size": 12.8, "mean_absolute_difference_in_changes_between_members_as_percent_of_their_mean_size": 27.2}, "RPBE against r²SCAN+rVV10": {"on_each_member's_sign": {"agree": 3, "disagree": 0}, "on_each_pair's_order": {"agree": 2, "disagree": 1}, "mean_difference": -0.113, "mean_absolute_difference_as_percent_of_the_mean_size": 8.7, "mean_absolute_difference_in_changes_between_members_as_percent_of_their_mean_size": 19.6}}}, {"quantity": "the largest rise on the whole way from the reactants to the products, any desorption included, in eV", "methods_and_checks": ["Plane-wave PAW DFT on slabs in the DFT code, with no zero-point terms. A learned potential proposed the structures, r²SCAN+rVV10 converged them, and any other method is a single point on those. This sort of step missed our check against measurements. Against 4 measured apparent activation energies, of silanes with silica's OH and of water with Al–CH₃, with zero-point terms added, r²SCAN+rVV10 was off by 0.27 eV on average (31% of their mean size), and too low in 2. On the same structures the error was 0.26 eV (30%) in HSE06-D3(BJ), 0.28 eV (33%) in rev-vdW-DF2, 0.48 eV (56%) in RPBE. Of 5 differences over 0.3 eV between those cases, r²SCAN+rVV10 had the right sign in 3, and was off by 0.45 eV (55%) on average. One reference was measured in supercritical CO₂, and one is our slope through two measured rates. No barrier of a metal precursor, or on a nitride, was checked. As a rough test of energies, one molecule's ligand exchanges in r²SCAN+rVV10 released this share of a whole cycle's measured heat, which includes the film's condensation: 72% for Al₂O₃. RPBE has no dispersion term, so can put a state that dispersion binds, as it does a large adsorbed molecule, far too high. The methods' agreement is therefore also counted without it."], "members": [{"member": "H₂O", "r²SCAN+rVV10": 1.29, "HSE06-D3(BJ)": 1.27, "rev-vdW-DF2": 1.1, "RPBE": 0.87, "ωB97M-V": 1.26}, {"member": "H₂S", "r²SCAN+rVV10": 1.2, "HSE06-D3(BJ)": 1.19, "rev-vdW-DF2": 1.08, "RPBE": 0.9, "ωB97M-V": 1.22}, {"member": "NH₃", "r²SCAN+rVV10": 2.17, "HSE06-D3(BJ)": 2.19, "rev-vdW-DF2": 2.0, "RPBE": 1.84, "ωB97M-V": 2.17}], "agreement": {"margin": 0.03, "all methods but RPBE": {"on_each_member's_sign": {"agree": 3, "disagree": 0}, "on_each_pair's_order": {"agree": 2, "disagree": 0, "too_close_to_tell": 1}}, "all methods": {"on_each_member's_sign": {"agree": 3, "disagree": 0}, "on_each_pair's_order": {"agree": 2, "disagree": 0, "too_close_to_tell": 1}}, "HSE06-D3(BJ) against r²SCAN+rVV10": {"on_each_member's_sign": {"agree": 3, "disagree": 0}, "on_each_pair's_order": {"agree": 3, "disagree": 0}, "mean_difference": -0.00333, "mean_absolute_difference_as_percent_of_the_mean_size": 1.1, "mean_absolute_difference_in_changes_between_members_as_percent_of_their_mean_size": 4.1}, "rev-vdW-DF2 against r²SCAN+rVV10": {"on_each_member's_sign": {"agree": 3, "disagree": 0}, "on_each_pair's_order": {"agree": 2, "disagree": 0, "too_close_to_tell": 1}, "mean_difference": -0.16, "mean_absolute_difference_as_percent_of_the_mean_size": 10.3, "mean_absolute_difference_in_changes_between_members_as_percent_of_their_mean_size": 7.2}, "ωB97M-V against r²SCAN+rVV10": {"on_each_member's_sign": {"agree": 3, "disagree": 0}, "on_each_pair's_order": {"agree": 3, "disagree": 0}, "mean_difference": -0.00333, "mean_absolute_difference_as_percent_of_the_mean_size": 1.1, "mean_absolute_difference_in_changes_between_members_as_percent_of_their_mean_size": 5.2}, "RPBE against r²SCAN+rVV10": {"on_each_member's_sign": {"agree": 3, "disagree": 0}, "on_each_pair's_order": {"agree": 2, "disagree": 0, "too_close_to_tell": 1}, "mean_difference": -0.35, "mean_absolute_difference_as_percent_of_the_mean_size": 22.5, "mean_absolute_difference_in_changes_between_members_as_percent_of_their_mean_size": 12.4}}}, {"quantity": "the saddle's energy from the gas, in eV", "methods_and_checks": ["Plane-wave PAW DFT on slabs in the DFT code, with no zero-point terms. A learned potential proposed the structures, r²SCAN+rVV10 converged them, and any other method is a single point on those. This sort of step missed our check against measurements. Against 4 measured apparent activation energies, of silanes with silica's OH and of water with Al–CH₃, with zero-point terms added, r²SCAN+rVV10 was off by 0.27 eV on average (31% of their mean size), and too low in 2. On the same structures the error was 0.26 eV (30%) in HSE06-D3(BJ), 0.28 eV (33%) in rev-vdW-DF2, 0.48 eV (56%) in RPBE. Of 5 differences over 0.3 eV between those cases, r²SCAN+rVV10 had the right sign in 3, and was off by 0.45 eV (55%) on average. One reference was measured in supercritical CO₂, and one is our slope through two measured rates. No barrier of a metal precursor, or on a nitride, was checked. As a rough test of energies, one molecule's ligand exchanges in r²SCAN+rVV10 released this share of a whole cycle's measured heat, which includes the film's condensation: 72% for Al₂O₃. RPBE has no dispersion term, so can put a state that dispersion binds, as it does a large adsorbed molecule, far too high. The methods' agreement is therefore also counted without it."], "members": [{"member": "H₂O", "r²SCAN+rVV10": 0.03, "HSE06-D3(BJ)": 0.14, "rev-vdW-DF2": 0.04, "RPBE": 0.32, "ωB97M-V": 0.06}, {"member": "H₂S", "r²SCAN+rVV10": 0.44, "HSE06-D3(BJ)": 0.47, "rev-vdW-DF2": 0.44, "RPBE": 0.9, "ωB97M-V": 0.71}, {"member": "NH₃", "r²SCAN+rVV10": 0.64, "HSE06-D3(BJ)": 0.69, "rev-vdW-DF2": 0.61, "RPBE": 1.11, "ωB97M-V": 0.87}], "agreement": {"margin": 0.03, "all methods but RPBE": {"on_each_member's_sign": {"agree": 2, "disagree": 0, "too_close_to_tell": 1}, "on_each_pair's_order": {"agree": 3, "disagree": 0}}, "all methods": {"on_each_member's_sign": {"agree": 2, "disagree": 0, "too_close_to_tell": 1}, "on_each_pair's_order": {"agree": 3, "disagree": 0}}, "HSE06-D3(BJ) against r²SCAN+rVV10": {"on_each_member's_sign": {"agree": 2, "disagree": 0, "too_close_to_tell": 1}, "on_each_pair's_order": {"agree": 3, "disagree": 0}, "mean_difference": 0.0633, "mean_absolute_difference_as_percent_of_the_mean_size": 17.1, "mean_absolute_difference_in_changes_between_members_as_percent_of_their_mean_size": 13.1}, "rev-vdW-DF2 against r²SCAN+rVV10": {"on_each_member's_sign": {"agree": 2, "disagree": 0, "too_close_to_tell": 1}, "on_each_pair's_order": {"agree": 3, "disagree": 0}, "mean_difference": -0.00667, "mean_absolute_difference_as_percent_of_the_mean_size": 3.6, "mean_absolute_difference_in_changes_between_members_as_percent_of_their_mean_size": 6.6}, "ωB97M-V against r²SCAN+rVV10": {"on_each_member's_sign": {"agree": 2, "disagree": 0, "too_close_to_tell": 1}, "on_each_pair's_order": {"agree": 3, "disagree": 0}, "mean_difference": 0.177, "mean_absolute_difference_as_percent_of_the_mean_size": 47.7, "mean_absolute_difference_in_changes_between_members_as_percent_of_their_mean_size": 39.3}, "RPBE against r²SCAN+rVV10": {"on_each_member's_sign": {"agree": 2, "disagree": 0, "too_close_to_tell": 1}, "on_each_pair's_order": {"agree": 3, "disagree": 0}, "mean_difference": 0.407, "mean_absolute_difference_as_percent_of_the_mean_size": 109.9, "mean_absolute_difference_in_changes_between_members_as_percent_of_their_mean_size": 29.5}}}, {"quantity": "the adsorption energy, in eV", "methods_and_checks": ["Plane-wave PAW DFT on slabs in the DFT code, with no zero-point terms. A learned potential proposed the structures, r²SCAN+rVV10 converged them, and any other method is a single point on those. This sort of step missed our check against measurements. Against 4 measured apparent activation energies, of silanes with silica's OH and of water with Al–CH₃, with zero-point terms added, r²SCAN+rVV10 was off by 0.27 eV on average (31% of their mean size), and too low in 2. On the same structures the error was 0.26 eV (30%) in HSE06-D3(BJ), 0.28 eV (33%) in rev-vdW-DF2, 0.48 eV (56%) in RPBE. Of 5 differences over 0.3 eV between those cases, r²SCAN+rVV10 had the right sign in 3, and was off by 0.45 eV (55%) on average. One reference was measured in supercritical CO₂, and one is our slope through two measured rates. No barrier of a metal precursor, or on a nitride, was checked. As a rough test of energies, one molecule's ligand exchanges in r²SCAN+rVV10 released this share of a whole cycle's measured heat, which includes the film's condensation: 72% for Al₂O₃. RPBE has no dispersion term, so can put a state that dispersion binds, as it does a large adsorbed molecule, far too high. The methods' agreement is therefore also counted without it."], "members": [{"member": "H₂O", "r²SCAN+rVV10": -1.04, "HSE06-D3(BJ)": -0.94, "rev-vdW-DF2": -0.91, "RPBE": -0.51, "ωB97M-V": -1.0}, {"member": "H₂S", "r²SCAN+rVV10": -0.52, "HSE06-D3(BJ)": -0.52, "rev-vdW-DF2": -0.45, "RPBE": 0.02, "ωB97M-V": -0.51}, {"member": "NH₃", "r²SCAN+rVV10": -1.24, "HSE06-D3(BJ)": -1.21, "rev-vdW-DF2": -1.14, "RPBE": -0.74, "ωB97M-V": -1.24}], "agreement": {"margin": 0.03, "all methods but RPBE": {"on_each_member's_sign": {"agree": 3, "disagree": 0}, "on_each_pair's_order": {"agree": 3, "disagree": 0}}, "all methods": {"on_each_member's_sign": {"agree": 2, "disagree": 0, "too_close_to_tell": 1}, "on_each_pair's_order": {"agree": 3, "disagree": 0}}, "HSE06-D3(BJ) against r²SCAN+rVV10": {"on_each_member's_sign": {"agree": 3, "disagree": 0}, "on_each_pair's_order": {"agree": 3, "disagree": 0}, "mean_difference": 0.0433, "mean_absolute_difference_as_percent_of_the_mean_size": 4.6, "mean_absolute_difference_in_changes_between_members_as_percent_of_their_mean_size": 13.9}, "rev-vdW-DF2 against r²SCAN+rVV10": {"on_each_member's_sign": {"agree": 3, "disagree": 0}, "on_each_pair's_order": {"agree": 3, "disagree": 0}, "mean_difference": 0.1, "mean_absolute_difference_as_percent_of_the_mean_size": 10.7, "mean_absolute_difference_in_changes_between_members_as_percent_of_their_mean_size": 8.3}, "ωB97M-V against r²SCAN+rVV10": {"on_each_member's_sign": {"agree": 3, "disagree": 0}, "on_each_pair's_order": {"agree": 3, "disagree": 0}, "mean_difference": 0.0167, "mean_absolute_difference_as_percent_of_the_mean_size": 1.8, "mean_absolute_difference_in_changes_between_members_as_percent_of_their_mean_size": 5.6}, "RPBE against r²SCAN+rVV10": {"on_each_member's_sign": {"agree": 2, "disagree": 0, "too_close_to_tell": 1}, "on_each_pair's_order": {"agree": 3, "disagree": 0}, "mean_difference": 0.523, "mean_absolute_difference_as_percent_of_the_mean_size": 56.1, "mean_absolute_difference_in_changes_between_members_as_percent_of_their_mean_size": 5.6}}}, {"quantity": "the reaction energy, in eV", "methods_and_checks": ["Plane-wave PAW DFT on slabs in the DFT code, with no zero-point terms. A learned potential proposed the structures, r²SCAN+rVV10 converged them, and any other method is a single point on those. This sort of step missed our check against measurements. Against 4 measured apparent activation energies, of silanes with silica's OH and of water with Al–CH₃, with zero-point terms added, r²SCAN+rVV10 was off by 0.27 eV on average (31% of their mean size), and too low in 2. On the same structures the error was 0.26 eV (30%) in HSE06-D3(BJ), 0.28 eV (33%) in rev-vdW-DF2, 0.48 eV (56%) in RPBE. Of 5 differences over 0.3 eV between those cases, r²SCAN+rVV10 had the right sign in 3, and was off by 0.45 eV (55%) on average. One reference was measured in supercritical CO₂, and one is our slope through two measured rates. No barrier of a metal precursor, or on a nitride, was checked. As a rough test of energies, one molecule's ligand exchanges in r²SCAN+rVV10 released this share of a whole cycle's measured heat, which includes the film's condensation: 72% for Al₂O₃. RPBE has no dispersion term, so can put a state that dispersion binds, as it does a large adsorbed molecule, far too high. The methods' agreement is therefore also counted without it."], "members": [{"member": "H₂O", "r²SCAN+rVV10": 0.25, "HSE06-D3(BJ)": 0.33, "rev-vdW-DF2": 0.18, "RPBE": 0.07, "ωB97M-V": 0.26}, {"member": "H₂S", "r²SCAN+rVV10": 0.6, "HSE06-D3(BJ)": 0.59, "rev-vdW-DF2": 0.55, "RPBE": 0.54, "ωB97M-V": 0.63}, {"member": "NH₃", "r²SCAN+rVV10": 0.81, "HSE06-D3(BJ)": 0.85, "rev-vdW-DF2": 0.75, "RPBE": 0.66, "ωB97M-V": 0.8}], "agreement": {"margin": 0.03, "all methods but RPBE": {"on_each_member's_sign": {"agree": 3, "disagree": 0}, "on_each_pair's_order": {"agree": 3, "disagree": 0}}, "all methods": {"on_each_member's_sign": {"agree": 3, "disagree": 0}, "on_each_pair's_order": {"agree": 3, "disagree": 0}}, "HSE06-D3(BJ) against r²SCAN+rVV10": {"on_each_member's_sign": {"agree": 3, "disagree": 0}, "on_each_pair's_order": {"agree": 3, "disagree": 0}, "mean_difference": 0.0367, "mean_absolute_difference_as_percent_of_the_mean_size": 7.8, "mean_absolute_difference_in_changes_between_members_as_percent_of_their_mean_size": 16.1}, "rev-vdW-DF2 against r²SCAN+rVV10": {"on_each_member's_sign": {"agree": 3, "disagree": 0}, "on_each_pair's_order": {"agree": 3, "disagree": 0}, "mean_difference": -0.06, "mean_absolute_difference_as_percent_of_the_mean_size": 10.8, "mean_absolute_difference_in_changes_between_members_as_percent_of_their_mean_size": 3.6}, "ωB97M-V against r²SCAN+rVV10": {"on_each_member's_sign": {"agree": 3, "disagree": 0}, "on_each_pair's_order": {"agree": 3, "disagree": 0}, "mean_difference": 0.01, "mean_absolute_difference_as_percent_of_the_mean_size": 3.0, "mean_absolute_difference_in_changes_between_members_as_percent_of_their_mean_size": 7.1}, "RPBE against r²SCAN+rVV10": {"on_each_member's_sign": {"agree": 3, "disagree": 0}, "on_each_pair's_order": {"agree": 3, "disagree": 0}, "mean_difference": -0.13, "mean_absolute_difference_as_percent_of_the_mean_size": 23.5, "mean_absolute_difference_in_changes_between_members_as_percent_of_their_mean_size": 21.4}}}]}